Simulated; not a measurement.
{"formula": "RhTi4S8", "space_group": "C2/m", "property": "electric field gradients and quadrupole couplings", "method": {"name": "r²SCAN", "program": "dft", "known_error": "In our tests on 74 crystals, none a known magnet or with a U, 83 quadrupole couplings lay typically 10% from the measured ones, but small ones can be far off, and in four salts with nearly degenerate d orbitals Fe's Mössbauer splittings were mostly 1.6 to 3 times too large."}, "notes": ["The gradients are for atoms at rest. Vzz is the tensor's principal value of largest size. A coupling is the size of eQVzz/h, for the isotope's tabulated quadrupole moment Q (Stone, IAEA, INDC(NDS)-0833, 2021). A site's number counts its element's sites in the structure's order.", "The gradients are those of the magnetic state, whose order, uneven filling of the orbitals or slight distortion can give a site a gradient or an asymmetry that the structure's symmetry forbids. Where it makes a site's atoms differ, the largest is given. An NQR line leaves out the hyperfine field of that order, which would split it."], "caution": "Some of these results are doubtful; see the notes after them.", "values": {"sites": {"Rh": {"Vzz_1e21_V_per_m2": 2.63, "asymmetry": 0.77}, "Ti1": {"Vzz_1e21_V_per_m2": -1.82, "asymmetry": 0.94, "Vzz_axis": "at 45° to its shortest bond (to S)", "isotope": "49Ti", "quadrupole_coupling_size_MHz": 10.8, "highest_NQR_line_MHz": 2.1}, "Ti2": {"Vzz_1e21_V_per_m2": -2.52, "asymmetry": 0.21, "Vzz_axis": "at 28° to its shortest bond (to S)", "isotope": "49Ti", "quadrupole_coupling_size_MHz": 15.0, "highest_NQR_line_MHz": 3.21}, "S1": {"Vzz_1e21_V_per_m2": 6.61, "asymmetry": 0.2, "isotope": "33S", "quadrupole_coupling_size_MHz": 11.1, "highest_NQR_line_MHz": 5.58}, "S2": {"Vzz_1e21_V_per_m2": -1.21, "asymmetry": 0.28, "isotope": "33S", "quadrupole_coupling_size_MHz": 2.03, "highest_NQR_line_MHz": 1.03}, "S3": {"Vzz_1e21_V_per_m2": 5.84, "asymmetry": 0.23, "isotope": "33S", "quadrupole_coupling_size_MHz": 9.81, "highest_NQR_line_MHz": 4.95}}}, "structure": {"cell": {"a": 11.423, "b": 6.856, "c": 8.148, "beta": 133.63}, "sites": [["Rh", "2a", 0, 0, 0], ["Ti", "4h", 0, 0.2603, 0.5], ["Ti", "4i", 0.2617, 0, 0.0053], ["S", "4i", 0.0311, 0, 0.3262], ["S", "4i", 0.4552, 0, 0.6661], ["S", "8j", 0.2077, 0.2449, 0.1685]], "relaxed_in": "r²SCAN", "starting_structure": "a guess, made by putting other elements into another crystal's structure, and relaxing or resizing it with learned potentials"}, "ground_state": {"method": "r²SCAN", "program": "dft", "energy_above_hull_meV_per_atom": 0, "magnetic_order": "ferromagnetic", "kind_of_order_is_decided_in_this_method": false}, "notes_on_the_results": {"notes": ["At Rh, S1, S2 and S3, a coarser mesh of k-points may change the gradient by up to a quarter, or by 0.04 × 10²¹ V/m² where it is small.", "Where the asymmetry is near 1, Vzz's sign and axis say little.", "The remaining notes are on the crystal's structure and ground state.", "The magnetic order is undecided, since the lowest states are too close to rank with confidence. DFT often gives a metal weak moments that the real one lacks, so this one's may not be real."]}, "run_times": {"this_property": ["r²SCAN single point with electric field gradients, 2 runs (13 atoms, spin-polarised): 39 s (360 k-points) and 72 s (864 k-points) on 16 vCPUs (AMD EPYC)."]}}